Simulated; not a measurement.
{"material": "amorphous SiO₂/largely crystalline HfO₂ with an oxide layer of 50% V and 50% Y, at 3.6×10¹⁴ cations/cm²", "family": "thinner and thicker dipole layers between amorphous silica and largely crystalline hafnia", "design": {"dopant": "V", "codopant": "Y", "share": 50, "cations": 4}, "added_cations_1e14_per_cm2": {"V": 1.81, "Y": 1.81}, "method": "Learned potentials made this structure. NEP89 quenched the two films, and PET-MAD relaxed them, and then, with every mass set to 25 u, melted the middle of the stack at 5000 K, held it at 3200 K for 4.5 ps, cooled it to 1400 K in 9 ps and then to 100 K, and relaxed it. r²SCAN at 500 eV (PAW, Γ point, dipole correction) then relaxed it for up to 12 steps, towards 0.12 eV/Å. Atoms tagged 0 stayed where the potentials put them, and those tagged 2 moved as one body. The undoped stacks' and crystalline oxides' values were calculated beforehand in the DFT code, with the same PAW files. A threshold shift is the vacuum step of a blank, which is the same stack with a layer of HfO₂, less this stack's. The blank's layer has as many cations as this one. What HSE06 adds to the blank is taken from a blank with eight. No cell was tested for whether bonds still join the silica to the hafnia.", "check_against_measurements": "At this dose the method failed its check. With La, Al and Y, mean shifts from the blank were 0.165 V off, where predicting no shift gives 0.166, though the three came out in the measured order. From the stack with no layer, which wasn't the check's zero, they were 0.05 V off. The measured values were interpolated or scaled from other doses, and the other elements and quantities are unchecked at this one. No measured shift was compared for V. Measured with Y alone, in other stacks: −0.14 V for 0.1 nm of its oxide, and −0.22 V for 0.7 nm (Zheng et al., IEEE Transactions on Electron Devices, 2022).", "limits": "There is no silicon channel, gate metal or fixed charge, and the layer was put at the interface by hand. The potentials have no explicit long-range electrostatics. PET-MAD's energies favour large dipoles more than r²SCAN's do, so it probably exaggerates differences between layers. The slab's free faces can set its gap. The melt's height is fixed by an assumed volume for each oxide, which the added thickness mostly repeats.", "note": "This is one small glass. Its step scatters from glass to glass by 0.6 to 1.2 V, depending on the layer, so only the mean of many is a prediction. A state's shares are as the DFT code divides it among the atoms, and another division would give other shares.", "zero_of_the_shifts": "The blank only adds HfO₂ to HfO₂, which should shift nothing, yet its vacuum step lies 0.21 ± 0.05 V from that of the stack with no layer, for an unknown cause. So the zero of these shifts is unsure by about that much, and those from the blank were mostly more negative than the measured ones. This layer's mean shift is negative from the blank and positive from the stack with no layer, so the calculation doesn't show which way it moves a threshold.", "threshold_shift_of_all_cells_V": {"mean": -0.202, "standard_error": 0.075, "cells": 128, "mean_from_the_stack_with_no_layer": 0.011}, "r2SCAN": {"vacuum_step_hafnia_less_silica_eV": -1.2, "slab_gap_eV": 2.596, "highest_filled_state_shares": {"O": 0.95, "Si": 0.0, "Hf": 0.05, "V": 0.0, "Y": 0.0}, "lowest_empty_state_shares": {"O": 0.25, "Si": 0.0, "Hf": 0.03, "V": 0.72, "Y": 0.0}, "threshold_shift_V": 0.28, "largest_force_left_eV_per_angstrom": 0.115, "dopants": {"V": {"effective_coordination_number": 3.67, "oxygen_bond_angstrom": 1.72, "share_of_its_oxygens_on_Si": 0.0, "share_of_its_oxygens_on_Hf": 0.75}, "Y": {"effective_coordination_number": 5.15, "oxygen_bond_angstrom": 2.295, "share_of_its_oxygens_on_Si": 0.36, "share_of_its_oxygens_on_Hf": 0.82}}, "Si_O_Si_bridges": 46, "oxygens_on_one_Si": 4, "O_O_bonds": 0}, "structure_from_the_learned_potentials": {"cell_angstrom": [10.5, 10.5, 28.0], "elements": "O Si O Si O O O O O O Si O Si O O O O Si O Si O O O Si O O Si O O O O Si Si Si O O Si O Si O O O O O O O Si Si Si O Si O Si Si O Si O O O O Si O Si Si O O O O O O Si O O Hf O O Hf Hf Hf Hf O Hf O O Hf O Hf Hf Hf Hf O Hf O O O Hf O O Hf Hf O O O O O O O O O O O Hf Hf O O O O O Hf O Hf Hf O Hf Hf O O O Hf O O O O O O O Hf O O O O O O O O V O Y Y V O O O O O O", "tags": "011100111010010010100100011001100000111000110001110100000111101111111011211212222112122221111221122112222122121211212221211211122221121111121211111111111111", "positions_angstrom": [[3.092, 1.121, 7.639], [0.295, 8.418, 11.724], [5.294, 5.715, 9.956], [5.758, 8.924, 10.872], [2.183, 6.984, 5.848], [3.866, 6.94, 7.889], [1.641, 2.187, 9.635], [10.332, 7.581, 10.418], [2.836, 0.814, 11.558], [9.058, 6.115, 8.557], [2.771, 9.839, 10.818], [5.565, 9.463, 7.481], [1.804, 0.98, 8.605], [0.452, 5.082, 10.159], [3.583, 2.873, 5.825], [0.832, 9.074, 6.486], [9.361, 1.271, 9.946], [8.568, 6.41, 7.047], [1.95, 10.097, 9.44], [7.041, 9.083, 8.042], [3.903, 4.361, 8.122], [10.478, 7.546, 13.064], [1.005, 6.893, 8.16], [4.42, 4.039, 6.608], [9.868, 6.897, 6.157], [5.703, 7.565, 11.729], [6.739, 1.183, 11.687], [9.535, 0.22, 5.478], [8.294, 2.97, 8.108], [0.399, 1.722, 11.986], [4.224, 9.269, 10.451], [8.001, 0.454, 6.011], [0.483, 0.132, 6.213], [3.167, 1.306, 6.034], [6.786, 10.088, 5.273], [8.024, 4.979, 6.424], [1.816, 4.99, 11.053], [7.305, 5.571, 11.765], [8.327, 4.42, 12.232], [7.524, 7.674, 7.289], [7.779, 2.079, 5.832], [0.487, 0.898, 7.66], [6.818, 8.837, 9.62], [9.737, 5.019, 12.826], [7.997, 10.326, 7.54], [5.934, 3.531, 6.815], [3.774, 6.914, 6.244], [8.266, 2.465, 9.675], [1.81, 2.04, 11.245], [1.88, 8.79, 11.676], [7.532, 3.424, 6.756], [4.898, 5.127, 12.688], [3.947, 5.738, 8.995], [5.308, 9.598, 5.884], [4.627, 8.132, 5.532], [0.841, 7.464, 6.636], [4.285, 0.281, 5.466], [6.866, 1.745, 10.139], [6.279, 10.143, 11.775], [9.932, 9.773, 11.704], [9.629, 0.834, 11.493], [4.343, 5.45, 5.78], [10.462, 6.405, 9.321], [5.732, 5.94, 11.546], [8.581, 3.58, 10.845], [1.746, 5.771, 12.49], [2.29, 3.537, 11.597], [2.816, 5.818, 10.121], [8.281, 1.173, 12.354], [1.712, 0.873, 5.402], [0.383, 6.009, 13.399], [5.726, 2.107, 12.477], [3.634, 3.255, 20.72], [6.546, 8.494, 17.395], [5.327, 9.914, 18.189], [8.835, 8.502, 22.675], [2.416, 1.652, 15.601], [10.131, 3.251, 22.303], [2.22, 8.503, 21.202], [4.883, 3.251, 22.304], [6.355, 10.251, 20.912], [6.222, 1.511, 17.327], [5.306, 3.591, 18.114], [8.884, 6.75, 20.717], [8.905, 10.485, 18.615], [8.834, 1.504, 22.674], [10.131, 6.75, 22.302], [10.133, 10.25, 22.304], [7.468, 1.501, 21.199], [1.052, 4.975, 16.892], [2.516, 8.528, 19.112], [3.412, 3.162, 18.52], [5.703, 4.831, 15.435], [8.883, 10.25, 20.717], [3.586, 8.504, 22.678], [6.429, 5.076, 17.28], [0.95, 5.616, 14.865], [3.585, 5.008, 22.679], [2.219, 5.004, 21.203], [3.279, 6.77, 18.282], [6.444, 1.81, 15.347], [0.776, 5.001, 22.725], [3.585, 1.504, 22.677], [8.835, 5.003, 22.675], [1.106, 6.753, 20.914], [10.265, 5.05, 18.62], [8.885, 3.251, 20.716], [6.028, 8.5, 22.723], [9.912, 3.875, 16.48], [6.357, 3.251, 20.914], [9.948, 1.583, 18.242], [4.883, 10.25, 22.304], [5.669, 3.174, 14.136], [7.75, 8.478, 19.092], [6.027, 1.501, 22.726], [5.303, 6.789, 17.928], [1.106, 3.251, 20.915], [1.106, 10.253, 20.915], [7.47, 5.001, 21.199], [7.63, 10.331, 17.041], [2.218, 1.502, 21.203], [9.226, 6.836, 18.603], [10.089, 8.846, 18.169], [7.468, 8.502, 21.2], [3.388, 10.291, 18.509], [2.533, 4.985, 19.018], [3.163, 8.416, 16.792], [3.634, 10.252, 20.719], [4.882, 6.75, 22.303], [6.355, 6.751, 20.912], [3.635, 6.754, 20.719], [2.532, 1.489, 19.198], [0.613, 1.774, 14.944], [0.777, 8.502, 22.727], [5.625, 8.697, 15.577], [4.131, 1.465, 17.252], [9.063, 3.378, 18.464], [3.072, 5.653, 16.583], [3.64, 3.018, 14.589], [0.777, 1.5, 22.727], [0.486, 8.74, 15.584], [6.027, 5.0, 22.725], [3.373, 10.405, 14.865], [7.448, 1.497, 19.075], [1.008, 6.947, 17.593], [3.945, 8.838, 15.236], [7.601, 3.194, 17.054], [3.452, 5.434, 14.414], [9.057, 2.495, 15.129], [1.066, 8.791, 17.037], [3.512, 7.652, 14.163], [2.062, 3.178, 17.001], [7.781, 3.619, 13.559], [7.725, 5.056, 19.025], [1.768, 10.448, 17.151], [7.879, 6.792, 17.082]]}, "structure_after_r2SCAN": {"cell_angstrom": [10.5, 10.5, 28.0], "elements": "O Si O Si O O O O O O Si O Si O O O O Si O Si O O O Si O O Si O O O O Si Si Si O O Si O Si O O O O O O O Si Si Si O Si O Si Si O Si O O O O Si O Si Si O O O O O O Si O O Hf O O Hf Hf Hf Hf O Hf O O Hf O Hf Hf Hf Hf O Hf O O O Hf O O Hf Hf O O O O O O O O O O O Hf Hf O O O O O Hf O Hf Hf O Hf Hf O O O Hf O O O O O O O Hf O O O O O O O O V O Y Y V O O O O O O", "tags": "011100111010010010100100011001100000111000110001110100000111101111111011211212222112122221111221122112222122121211212221211211122221121111121211111111111111", "positions_angstrom": [[3.092, 1.121, 7.639], [0.19, 8.574, 11.622], [5.336, 5.844, 9.864], [5.735, 9.093, 10.852], [2.183, 6.984, 5.848], [3.866, 6.94, 7.889], [1.628, 2.216, 9.606], [10.276, 7.713, 10.318], [2.807, 0.89, 11.527], [9.058, 6.115, 8.557], [2.732, 9.909, 10.817], [5.565, 9.463, 7.481], [1.804, 0.98, 8.605], [0.43, 5.172, 10.173], [3.583, 2.873, 5.825], [0.832, 9.074, 6.486], [9.304, 1.379, 9.952], [8.568, 6.41, 7.047], [1.921, 10.107, 9.429], [7.041, 9.083, 8.042], [3.903, 4.361, 8.122], [10.316, 7.707, 12.937], [1.005, 6.893, 8.16], [4.42, 4.039, 6.608], [9.868, 6.897, 6.157], [5.682, 7.737, 11.708], [6.658, 1.375, 11.697], [9.535, 0.22, 5.478], [8.294, 2.97, 8.108], [0.368, 1.78, 11.966], [4.191, 9.368, 10.436], [8.001, 0.454, 6.011], [0.483, 0.132, 6.213], [3.167, 1.306, 6.034], [6.786, 10.088, 5.273], [8.024, 4.979, 6.424], [1.791, 5.057, 11.049], [7.376, 5.846, 11.571], [8.306, 4.649, 12.105], [7.524, 7.674, 7.289], [7.779, 2.079, 5.832], [0.487, 0.898, 7.66], [6.813, 8.932, 9.629], [9.723, 5.141, 12.776], [7.997, 10.326, 7.54], [5.934, 3.531, 6.815], [3.774, 6.914, 6.244], [8.228, 2.566, 9.678], [1.767, 2.104, 11.219], [1.783, 8.9, 11.652], [7.532, 3.424, 6.756], [4.93, 5.331, 12.53], [3.947, 5.738, 8.995], [5.308, 9.598, 5.884], [4.627, 8.132, 5.532], [0.841, 7.464, 6.636], [4.285, 0.281, 5.466], [6.801, 1.921, 10.146], [6.212, 10.327, 11.752], [9.793, 9.895, 11.644], [9.547, 0.967, 11.502], [4.343, 5.45, 5.78], [10.441, 6.469, 9.31], [5.787, 6.147, 11.417], [8.565, 3.736, 10.78], [1.702, 5.944, 12.415], [2.224, 3.604, 11.593], [2.845, 5.818, 10.132], [8.204, 1.374, 12.345], [1.712, 0.873, 5.402], [0.315, 6.22, 13.275], [5.614, 2.301, 12.451], [3.358, 4.123, 20.458], [6.286, 9.319, 17.112], [5.08, 10.746, 17.932], [8.559, 9.369, 22.412], [2.181, 2.361, 15.411], [9.856, 4.118, 22.04], [1.944, 9.371, 20.94], [4.608, 4.119, 22.042], [6.079, 11.119, 20.65], [5.955, 2.318, 17.151], [5.062, 4.415, 17.908], [8.608, 7.618, 20.455], [8.67, 11.289, 18.347], [8.558, 2.371, 22.412], [9.855, 7.618, 22.04], [9.857, 11.118, 22.041], [7.193, 2.368, 20.937], [0.849, 5.721, 16.76], [2.253, 9.38, 18.846], [3.165, 4.007, 18.272], [5.483, 5.472, 15.184], [8.608, 11.117, 20.455], [3.31, 9.371, 22.416], [6.155, 5.87, 17.003], [0.916, 6.08, 14.746], [3.309, 5.875, 22.416], [1.943, 5.872, 20.941], [3.051, 7.603, 18.041], [6.238, 2.474, 15.233], [0.5, 5.869, 22.463], [3.309, 2.372, 22.415], [8.559, 5.87, 22.413], [0.83, 7.62, 20.652], [9.99, 5.941, 18.412], [8.609, 4.119, 20.454], [5.752, 9.368, 22.46], [9.668, 4.686, 16.32], [6.081, 4.118, 20.652], [9.61, 2.409, 17.799], [4.607, 11.118, 22.042], [5.454, 3.687, 13.857], [7.478, 9.317, 18.83], [5.751, 2.368, 22.463], [5.065, 7.631, 17.667], [0.83, 4.119, 20.653], [0.83, 11.121, 20.652], [7.194, 5.868, 20.937], [7.408, 11.13, 16.809], [1.942, 2.37, 20.941], [8.884, 7.664, 18.353], [9.852, 9.632, 17.914], [7.193, 9.369, 20.937], [3.14, 11.138, 18.282], [2.223, 5.816, 18.769], [2.952, 9.194, 16.514], [3.358, 11.12, 20.457], [4.606, 7.618, 22.041], [6.079, 7.618, 20.65], [3.359, 7.622, 20.456], [2.252, 2.34, 18.94], [0.392, 2.501, 14.761], [0.501, 9.369, 22.464], [5.403, 9.524, 15.298], [3.879, 2.292, 17.052], [8.79, 4.235, 18.229], [2.972, 6.338, 16.441], [3.46, 3.653, 14.395], [0.501, 2.368, 22.464], [0.237, 9.567, 15.331], [5.751, 5.868, 22.462], [3.115, 11.119, 14.582], [7.226, 2.334, 18.842], [0.908, 7.765, 17.24], [3.72, 9.568, 14.958], [7.33, 4.048, 16.843], [3.396, 6.046, 14.321], [8.859, 3.086, 15.136], [0.841, 9.561, 16.779], [3.362, 8.283, 13.955], [1.813, 3.932, 16.773], [7.611, 3.968, 13.407], [7.452, 5.926, 18.763], [1.56, 11.235, 16.897], [7.596, 7.624, 16.8]]}, "run_times": ["melt and quench of 2 cells with the learned potential PET-MAD, 64 runs (156 atoms): 1,928 to 7,287 s each on 4 vCPUs (AMD EPYC, Intel Xeon).", "r²SCAN relaxation, 128 runs (156 atoms): 80 to 894 s each on 16 vCPUs (AMD EPYC, Intel Xeon).", "HSE06 single point, 4 runs (156 atoms): 507 to 569 s each on 16 vCPUs (AMD EPYC)."]}